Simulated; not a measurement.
{"formula": "Cu2MgSe2", "space_group": "Pnnm", "property": "spin–orbit splittings at the band edges", "method": {"name": "r²SCAN with spin–orbit coupling", "program": "our DFT code", "known_error": "In our tests on 11 semiconductors with no atom heavier than tellurium, r²SCAN's split-off energies were typically 5% under the measured ones (in Carrier and Wei, arXiv:cond-mat/0403409), while its gaps are usually too narrow, and its spin splittings have had only one test against measurement (Sakano et al., arXiv:1205.3005)."}, "notes": ["The bands, and so the gap, were made self-consistent with spin–orbit coupling, with no atom moved.", "The crystal has an inversion, which with time reversal keeps every level twofold, so no band's spins are split.", "The remaining notes are on the crystal's structure and ground state.", "r²SCAN puts Cu's and Ag's filled d levels too high, so such a compound's gap is typically 0.6 to 1.1 eV too narrow, and can close."], "caution": "Some of these results are doubtful; see the notes after them.", "values": {"r²SCAN_gap_without_the_coupling_eV": 0.54, "r²SCAN_gap_with_the_coupling_eV": 0.5, "valence_top_at": "Γ", "conduction_bottom_at": "Γ", "valence_spin_splitting_meV": 0, "valence_spin_splitting_coefficient_α_eV_Å": 0, "conduction_spin_splitting_meV": 0, "conduction_spin_splitting_coefficient_α_eV_Å": 0}, "structure": {"cell": {"a": 6.532, "b": 7.006, "c": 3.952}, "sites": [["Cu", "4g", 0.1183, 0.363, 0], ["Mg", "2a", 0, 0, 0], ["Se", "4g", 0.2654, 0.6831, 0]], "relaxed_in": "r²SCAN", "starting_structure": "a calculated one from the Alexandria database"}, "ground_state": {"method": "r²SCAN", "program": "our DFT code", "energy_above_hull_meV_per_atom": 79, "magnetic_order": "none"}, "repeats": [{"of": "a study of the band edges with spin–orbit coupling", "report": ["VASP calculated the crystal again in r²SCAN with spin–orbit coupling, self-consistently and with no atom moved. VASP's levels were taken at the k-points of our DFT code's edges. The bands without the coupling are our DFT code's.", "Band gap with the coupling: 0.48 eV, direct, at Γ.", "Without the coupling, the valence edge at Γ has three levels within 67 meV. With it, the second pair of levels there lies 19 meV lower than the first, and the third 186 meV lower. The closest fit to one threefold level has a split-off energy of 170 meV. That doesn't count as a value, since without the coupling another level lies only 228 meV beyond them, and may be among those pairs.", "Without the coupling, the conduction edge isn't a threefold level that lies clear of the other bands, so it gets no split-off energy.", "The crystal has an inversion, which with time reversal keeps every level twofold, so no band's spins are split."]}], "notes_on_the_results": {"notes": ["Without the coupling, the valence edge at Γ has three levels within 67 meV. With it, the second pair of levels there lies 19 meV lower than the first, and the third 186 meV lower. The closest fit to one threefold level has a split-off energy of 169 meV. That doesn't count as a value, since without the coupling another level lies only 228 meV beyond them, and may be among those pairs.", "Without the coupling, the conduction edge isn't a threefold level that lies clear of the other bands, so it gets no split-off energy."]}, "run_times": {"this_property": ["Our DFT code, r²SCAN+SOC single point with band energies (10 atoms, 90 k-points, with a search for the band edges over many further k-points): 13 s on 16 vCPUs (AMD EPYC)."]}}